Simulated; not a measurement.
{"series": "Permittivity and gap: perovskite BaTiO₃ with 2 M for Ba in 8 formula units, with its cations in a quasi-random order, stress-free", "what_changes": "M", "about": "These values are gathered from the members' own records, and the series may have further members that aren't given here. A pair of members is compared in the methods that have both. The methods disagree on it if two put it in opposite orders, each by more than any stated margin, and it's otherwise too close to tell if one is within that margin. Signs are counted likewise. A percentage is null where the mean size is within the margin. Agreement between methods doesn't show that they're right.", "quantities": [{"quantity": "1000 over the mean static permittivity", "methods_and_checks": ["DFT in VASP at 0 K, in small ordered cells, from structures that the learned potential PET-MAD proposed. Each functional has its own relaxations. A ferroelectric cell's permittivity is that of one frozen domain. So a dopant or strain that makes it more polar can lower it here, and yet raise it at room temperature, by bringing the Curie point nearer. No such permittivity has a check against measurements. Of the checks against measurements that bear on such cells, r²SCAN+rVV10 passed 2 and missed 3, as the members' records say. It missed the check of changes with doping and alloying. A doped cell is one arrangement in one shape of cell, either of which can decide the sign of a change."], "members": [{"member": "Ca", "note": "As the cell repeats, its added Ca atoms form endless rows of sites under 4 Å apart. By formal charges, its ions' shifts give a polarisation in µC/cm² of 28.2 in r²SCAN+rVV10, 30.2 in PBEsol and 25.6 in the LDA. Its own record lists a doubt.", "r²SCAN+rVV10": 1.7, "PBEsol": 3.1, "LDA": 4.3}, {"member": "Pb", "note": "As the cell repeats, its added Pb atoms form endless rows of sites under 4 Å apart. By formal charges, its ions' shifts give a polarisation in µC/cm² of 28.9 in r²SCAN+rVV10, 28.1 in PBEsol and 22.7 in the LDA. Its own record lists a doubt.", "r²SCAN+rVV10": 8.4, "PBEsol": 8.3, "LDA": 4.9}], "agreement": {"margin": 0.3, "all methods": {"on_each_member's_sign": {"agree": 2, "disagree": 0}, "on_each_pair's_order": {"agree": 1, "disagree": 0}}, "PBEsol against r²SCAN+rVV10": {"on_each_member's_sign": {"agree": 2, "disagree": 0}, "on_each_pair's_order": {"agree": 1, "disagree": 0}, "mean_difference": 0.65, "mean_absolute_difference_as_percent_of_the_mean_size": 14.9, "mean_absolute_difference_in_changes_between_members_as_percent_of_their_mean_size": 22.4}, "LDA against r²SCAN+rVV10": {"on_each_member's_sign": {"agree": 2, "disagree": 0}, "on_each_pair's_order": {"agree": 1, "disagree": 0}, "mean_difference": -0.45, "mean_absolute_difference_as_percent_of_the_mean_size": 60.4, "mean_absolute_difference_in_changes_between_members_as_percent_of_their_mean_size": 91.0}}}, {"quantity": "the permittivity between fields of ±1 MV/cm along the most polarisable axis", "methods_and_checks": ["DFT in VASP at 0 K, in small ordered cells, from structures that the learned potential PET-MAD proposed. Each functional has its own relaxations. Of the checks against measurements that bear on such cells, r²SCAN+rVV10 passed none and missed 1, as the members' records say. A doped cell is one arrangement in one shape of cell, either of which can decide the sign of a change."], "members": [{"member": "Ca", "note": "As the cell repeats, its added Ca atoms form endless rows of sites under 4 Å apart. Its own record lists a doubt.", "r²SCAN+rVV10": 192.0, "PBEsol": 180.0, "LDA": 175.0}, {"member": "Pb", "note": "As the cell repeats, its added Pb atoms form endless rows of sites under 4 Å apart. The field switches it in every functional. Its own record lists a doubt.", "r²SCAN+rVV10": 253.0, "PBEsol": 264.0, "LDA": 258.0}], "agreement": {"margin": 7.6, "all methods": {"on_each_member's_sign": {"agree": 2, "disagree": 0}, "on_each_pair's_order": {"agree": 1, "disagree": 0}}, "PBEsol against r²SCAN+rVV10": {"on_each_member's_sign": {"agree": 2, "disagree": 0}, "on_each_pair's_order": {"agree": 1, "disagree": 0}, "mean_difference": -0.5, "mean_absolute_difference_as_percent_of_the_mean_size": 5.2, "mean_absolute_difference_in_changes_between_members_as_percent_of_their_mean_size": 37.7}, "LDA against r²SCAN+rVV10": {"on_each_member's_sign": {"agree": 2, "disagree": 0}, "on_each_pair's_order": {"agree": 1, "disagree": 0}, "mean_difference": -6.0, "mean_absolute_difference_as_percent_of_the_mean_size": 4.9, "mean_absolute_difference_in_changes_between_members_as_percent_of_their_mean_size": 36.1}}}, {"quantity": "the gap, in eV", "methods_and_checks": ["DFT in VASP at 0 K, in small ordered cells, from structures that the learned potential PET-MAD proposed. Each functional has its own relaxations, but for the hybrids and any G₀W₀, which are on the r²SCAN+rVV10 structures. Of the checks against measurements that bear on such cells, HSE06 passed 1 and missed none, as the members' records say. A doped cell is one arrangement in one shape of cell, either of which can decide the sign of a change."], "members": [{"member": "Ca", "note": "As the cell repeats, its added Ca atoms form endless rows of sites under 4 Å apart. Its own record lists a doubt.", "r²SCAN+rVV10": 2.3, "PBEsol": 1.92, "LDA": 1.89, "HSE06": 3.42, "dielectric-dependent hybrid": 3.4}, {"member": "Pb", "note": "As the cell repeats, its added Pb atoms form endless rows of sites under 4 Å apart. Its own record lists a doubt.", "r²SCAN+rVV10": 2.52, "PBEsol": 2.14, "LDA": 1.96, "HSE06": 3.64, "dielectric-dependent hybrid": 3.55}], "agreement": {"margin": 0.02, "all methods": {"on_each_member's_sign": {"agree": 2, "disagree": 0}, "on_each_pair's_order": {"agree": 1, "disagree": 0}}, "PBEsol against r²SCAN+rVV10": {"on_each_member's_sign": {"agree": 2, "disagree": 0}, "on_each_pair's_order": {"agree": 1, "disagree": 0}, "mean_difference": -0.38, "mean_absolute_difference_as_percent_of_the_mean_size": 15.8, "mean_absolute_difference_in_changes_between_members_as_percent_of_their_mean_size": 0.0}, "LDA against r²SCAN+rVV10": {"on_each_member's_sign": {"agree": 2, "disagree": 0}, "on_each_pair's_order": {"agree": 1, "disagree": 0}, "mean_difference": -0.485, "mean_absolute_difference_as_percent_of_the_mean_size": 20.1, "mean_absolute_difference_in_changes_between_members_as_percent_of_their_mean_size": 68.2}, "HSE06 against r²SCAN+rVV10": {"on_each_member's_sign": {"agree": 2, "disagree": 0}, "on_each_pair's_order": {"agree": 1, "disagree": 0}, "mean_difference": 1.12, "mean_absolute_difference_as_percent_of_the_mean_size": 46.5, "mean_absolute_difference_in_changes_between_members_as_percent_of_their_mean_size": 0.0}, "dielectric-dependent hybrid against r²SCAN+rVV10": {"on_each_member's_sign": {"agree": 2, "disagree": 0}, "on_each_pair's_order": {"agree": 1, "disagree": 0}, "mean_difference": 1.06, "mean_absolute_difference_as_percent_of_the_mean_size": 44.2, "mean_absolute_difference_in_changes_between_members_as_percent_of_their_mean_size": 31.8}}}]}